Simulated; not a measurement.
{"material": "Zr₃Au on Si(001)", "family": "metallic compounds on silicon and germanium", "design": {"semiconductor": "Si", "face": "(001)", "contact": "Zr3Au"}, "name": "Zr₃Au on Si(001)", "semiconductor": "Si", "semiconductor_face": "(001)", "contact": "Zr3Au", "contact_structure": "relaxed from COD 1510331", "contact_space_group": "Pm-3n", "spin": "none, so any magnetic order is left out", "terminating_element": null, "segregated_element": null, "method": "Periodic cells of alternating semiconductor and contact, each with two interfaces and its own orientation of the contact, which takes the strain. The learned potential PET-MAD chose each cell's endings and arrangement. Our DFT code then relaxed all but the semiconductor's middle in r²SCAN (PAW, 480 eV). A barrier joins r²SCAN's Fermi level to the bulk's HSE06 band edges through the electrostatic potential in that middle, with spin–orbit coupling in the valence edge. It and the interface energy are means of the cell's two interfaces. The interface energy is against the bulk semiconductor and the strained contact, whose strain energy is the learned potential's, at the chemical potentials given, which are in the middle of any range that is left free, and against the pure element for any added atoms. That with no reservoir has each cell at the potentials that favour it least, of those that the two crystals allow. A relaxation has settled once its forces are under 0.12 eV/Å and the next step promises under 0.03 eV, or once they are under 0.35 eV/Å and two steps have gained under 0.03 eV.", "check_against_measurements": {"summary": "This method failed its comparison with measurements on such contacts. Against published barriers of 12 compound contacts on Si and Ge, half of them sputtered nitrides and most with one reading, it was 0.30 eV off (root mean square). The difference between two contacts was 0.36 eV off, which is worse than the 0.26 eV of predicting none, and had the right sign in only 7 of 18 pairs that differ by 0.2 eV or more. Three of the nitrides, including the worst miss, had an amorphous layer at the interface, which the calculation lacks, but it fails without them too. SiGe and interface energies are unchecked. So these values are this method's, and aren't known to be a real contact's.", "properties": {}}, "notes": ["every interface is clean and at 0 K; the search lets the outer 3 to 4 Å of each crystal mix, which for a reactive metal can take up most or all of the contact, as that may be only 11 Å thick", "the search is short and can miss the lowest arrangement, and the barriers have no image lowering or band bending", "the k-mesh is shifted to leave out the zone's centre, so states at a band's very edge aren't sampled; a negative barrier means that the Fermi level lies in the band, and its size is rough", "VASP supplied the band edges' small steps from the k-mesh to the true extrema, and the spin–orbit shift"], "caution": "Some of these results are doubtful; see the notes after them.", "electron_barrier_eV": 0.3, "hole_barrier_eV": 0.82, "hse06_band_gap_eV": 1.12, "interface_energy_J_per_m2": -0.45, "interface_energy_with_no_reservoir_J_per_m2": -0.24, "values_are": "means over the cells", "cells_without_a_result": 0, "barrier_standard_error_eV": 0.14, "barrier_standard_error_is": "from the 0.14 eV by which such a contact's cells usually scatter", "chemical_potentials_against_the_elements_eV": {"Si": 0.0, "Zr": -0.26, "Au": -0.77}, "cells": [{"contact_face": "(100)", "contact_strains_percent": [-1.2, -1.2], "area_angstrom2": 59.2, "formula": "Au10Si64Zr36", "electron_barrier_eV": 0.3, "hole_barrier_eV": 0.82, "interface_energy_J_per_m2": -0.45, "depth_of_the_deepest_atom_whose_bonding_differs_from_the_bulks_angstrom": 4.0, "k_mesh": [4, 4, 1], "largest_force_eV_per_angstrom": 0.081, "relaxation_settled": true, "thickest_mixed_layer_angstrom": 0.8, "contact_atoms": 46, "contact_atoms_over_3.6_angstrom_from_the_semiconductors": 26, "structure_from_the_learned_potential": {"lattice_angstrom": [[7.693, 0.0, 0.0], [0.0, 7.693, 0.0], [-1.526, 2.277, 37.082]], "species": ["Zr", "Zr", "Au", "Au", "Zr", "Zr", "Zr", "Zr", "Zr", "Zr", "Si", "Si", "Si", "Si", "Zr", "Zr", "Si", "Si", "Si", "Si", "Si", "Si", "Si", "Si", "Si", "Si", "Si", "Si", "Si", "Si", "Si", "Si", "Si", "Si", "Si", "Si", "Si", "Si", "Si", "Si", "Si", "Si", "Si", "Si", "Si", "Si", "Si", "Si", "Si", "Si", "Si", "Si", "Si", "Si", "Si", "Si", "Si", "Si", "Si", "Si", "Si", "Si", "Si", "Si", "Si", "Si", "Si", "Si", "Si", "Si", "Si", "Si", "Zr", "Zr", "Si", "Si", "Si", "Si", "Zr", "Zr", "Zr", "Zr", "Au", "Au", "Zr", "Zr", "Zr", "Zr", "Au", "Au", "Zr", "Zr", "Zr", "Zr", "Zr", "Zr", "Au", "Au", "Zr", "Zr", "Zr", "Zr", "Zr", "Zr", "Au", "Au", "Zr", "Zr", "Zr", "Zr"], "cartesian_positions_angstrom": [[5.638, 0.874, -14.409], [1.792, 4.721, -14.408], [7.612, 6.711, -13.162], [3.766, 2.864, -13.161], [0.846, 1.817, -13.009], [4.692, 5.663, -13.009], [6.629, 3.732, -12.96], [2.782, 7.578, -12.959], [5.593, 0.836, -11.396], [1.747, 4.682, -11.396], [6.785, 5.705, -11.042], [2.939, 1.858, -11.04], [7.561, 2.647, -10.553], [3.715, 6.493, -10.551], [4.748, 3.803, -10.187], [0.899, 7.65, -10.186], [5.638, 6.099, -9.026], [1.79, 2.251, -9.025], [5.974, 1.828, -8.855], [2.125, 5.676, -8.854], [5.753, 3.883, -7.584], [1.906, 0.037, -7.582], [5.819, 7.732, -7.389], [1.971, 3.886, -7.389], [3.908, 3.831, -6.095], [3.814, 0.02, -6.159], [-0.034, 3.867, -6.159], [0.061, -0.015, -6.094], [3.846, 5.77, -4.76], [3.846, 1.923, -4.76], [0.0, 5.77, -4.76], [0.0, 1.923, -4.76], [5.77, 1.923, -3.4], [5.77, 5.77, -3.4], [1.923, 1.923, -3.4], [1.923, 5.77, -3.4], [5.77, 3.846, -2.04], [5.77, 7.693, -2.04], [1.923, 3.846, -2.04], [1.923, 7.693, -2.04], [0.0, 0.0, -0.68], [0.0, 3.846, -0.68], [3.846, 0.0, -0.68], [3.846, 3.846, -0.68], [0.0, 1.923, 0.68], [0.0, 5.77, 0.68], [3.846, 1.923, 0.68], [3.846, 5.77, 0.68], [1.923, 5.77, 2.04], [1.923, 1.923, 2.04], [5.77, 5.77, 2.04], [5.77, 1.923, 2.04], [1.923, 7.693, 3.4], [1.923, 3.846, 3.4], [5.77, 7.693, 3.4], [5.77, 3.846, 3.4], [3.846, 3.846, 4.76], [3.846, 0.0, 4.76], [0.0, 3.846, 4.76], [0.0, 0.0, 4.76], [3.812, 5.79, 6.076], [3.856, 1.9, 6.172], [7.702, 5.746, 6.172], [7.659, 1.944, 6.076], [1.854, 1.887, 7.44], [5.7, 5.734, 7.44], [5.821, 1.82, 7.531], [1.974, 5.667, 7.531], [1.439, 7.686, 8.74], [5.286, 3.839, 8.74], [6.014, 7.494, 8.973], [2.168, 3.648, 8.973], [3.295, 6.057, 10.04], [7.141, 2.211, 10.04], [2.38, 1.124, 10.58], [6.227, 4.97, 10.58], [4.94, 0.527, 10.905], [1.094, 4.373, 10.905], [0.261, 7.053, 11.194], [4.107, 3.206, 11.194], [1.256, 2.179, 12.865], [5.102, 6.025, 12.865], [6.123, 1.252, 12.968], [2.277, 5.098, 12.968], [7.006, 4.084, 12.998], [3.16, 0.238, 12.998], [4.119, 3.145, 14.27], [0.273, 6.991, 14.27], [6.056, 5.066, 15.678], [2.21, 1.22, 15.678], [3.185, 6.018, 15.711], [7.031, 2.171, 15.711], [1.269, 4.106, 15.698], [5.115, 0.259, 15.698], [0.29, 6.985, 17.077], [4.137, 3.138, 17.077], [2.216, 5.071, 18.478], [6.062, 1.225, 18.477], [7.018, 4.114, 18.478], [3.172, 0.268, 18.478], [1.253, 2.184, 18.491], [5.099, 6.03, 18.491], [0.288, 6.994, 19.88], [4.134, 3.148, 19.88], [6.057, 5.071, 21.31], [2.21, 1.224, 21.31], [3.179, 6.036, 21.244], [7.026, 2.19, 21.244], [1.253, 4.115, 21.256], [5.1, 0.269, 21.256]]}, "structure_relaxed_in_r2scan": {"lattice_angstrom": [[7.693, 0.0, 0.0], [0.0, 7.693, 0.0], [-1.611, 2.251, 37.086]], "species": ["Zr", "Zr", "Au", "Au", "Zr", "Zr", "Zr", "Zr", "Zr", "Zr", "Si", "Si", "Si", "Si", "Zr", "Zr", "Si", "Si", "Si", "Si", "Si", "Si", "Si", "Si", "Si", "Si", "Si", "Si", "Si", "Si", "Si", "Si", "Si", "Si", "Si", "Si", "Si", "Si", "Si", "Si", "Si", "Si", "Si", "Si", "Si", "Si", "Si", "Si", "Si", "Si", "Si", "Si", "Si", "Si", "Si", "Si", "Si", "Si", "Si", "Si", "Si", "Si", "Si", "Si", "Si", "Si", "Si", "Si", "Si", "Si", "Si", "Si", "Zr", "Zr", "Si", "Si", "Si", "Si", "Zr", "Zr", "Zr", "Zr", "Au", "Au", "Zr", "Zr", "Zr", "Zr", "Au", "Au", "Zr", "Zr", "Zr", "Zr", "Zr", "Zr", "Au", "Au", "Zr", "Zr", "Zr", "Zr", "Zr", "Zr", "Au", "Au", "Zr", "Zr", "Zr", "Zr"], "cartesian_positions_angstrom": [[5.717, 0.88, -14.389], [1.87, 4.726, -14.389], [7.69, 6.688, -13.211], [3.844, 2.842, -13.211], [0.918, 1.822, -13.05], [4.765, 5.668, -13.05], [6.699, 3.746, -12.955], [2.853, 7.592, -12.956], [5.658, 0.854, -11.413], [1.811, 4.701, -11.413], [6.839, 5.852, -11.029], [2.993, 2.005, -11.03], [7.595, 2.599, -10.53], [3.748, 6.446, -10.531], [4.918, 3.854, -10.29], [1.073, 7.7, -10.29], [5.63, 6.06, -9.012], [1.784, 2.214, -9.012], [5.875, 1.825, -8.862], [2.03, 5.67, -8.863], [5.736, 3.879, -7.585], [1.89, 0.032, -7.586], [5.812, 7.715, -7.392], [1.966, 3.868, -7.392], [3.904, 3.831, -6.096], [3.804, 0.016, -6.162], [-0.042, 3.863, -6.161], [0.057, -0.016, -6.097], [3.846, 5.77, -4.76], [3.846, 1.923, -4.76], [0.0, 5.77, -4.76], [0.0, 1.923, -4.76], [5.77, 1.923, -3.4], [5.77, 5.77, -3.4], [1.923, 1.923, -3.4], [1.923, 5.77, -3.4], [5.77, 3.846, -2.04], [5.77, 7.693, -2.04], [1.923, 3.846, -2.04], [1.923, 7.693, -2.04], [0.0, 0.0, -0.68], [0.0, 3.846, -0.68], [3.846, 0.0, -0.68], [3.846, 3.846, -0.68], [0.0, 1.923, 0.68], [0.0, 5.77, 0.68], [3.846, 1.923, 0.68], [3.846, 5.77, 0.68], [1.923, 5.77, 2.04], [1.923, 1.923, 2.04], [5.77, 5.77, 2.04], [5.77, 1.923, 2.04], [1.923, 7.693, 3.4], [1.923, 3.846, 3.4], [5.77, 7.693, 3.4], [5.77, 3.846, 3.4], [3.846, 3.846, 4.76], [3.846, 0.0, 4.76], [0.0, 3.846, 4.76], [0.0, 0.0, 4.76], [3.825, 5.794, 6.089], [3.872, 1.901, 6.17], [7.719, 5.748, 6.17], [7.672, 1.948, 6.089], [1.878, 1.908, 7.454], [5.724, 5.755, 7.454], [5.827, 1.819, 7.553], [1.981, 5.666, 7.553], [1.43, 7.712, 8.77], [5.276, 3.866, 8.77], [6.032, 7.493, 9.024], [2.185, 3.646, 9.024], [3.289, 6.103, 10.085], [7.135, 2.257, 10.085], [2.397, 1.126, 10.602], [6.244, 4.972, 10.602], [4.92, 0.553, 10.903], [1.073, 4.399, 10.903], [0.293, 7.065, 11.203], [4.139, 3.218, 11.203], [1.226, 2.146, 12.939], [5.073, 5.993, 12.939], [6.077, 1.211, 12.995], [2.231, 5.057, 12.995], [6.975, 4.025, 12.997], [3.128, 0.179, 12.997], [4.087, 3.124, 14.244], [0.24, 6.97, 14.244], [6.024, 5.029, 15.712], [2.177, 1.183, 15.712], [3.139, 5.983, 15.754], [6.985, 2.137, 15.754], [1.219, 4.076, 15.731], [5.066, 0.229, 15.731], [0.256, 6.957, 17.062], [4.103, 3.111, 17.062], [2.194, 5.044, 18.494], [6.041, 1.197, 18.494], [6.992, 4.097, 18.501], [3.145, 0.251, 18.501], [1.243, 2.154, 18.479], [5.09, 6.0, 18.479], [0.278, 6.972, 19.892], [4.124, 3.125, 19.892], [6.046, 5.042, 21.277], [2.2, 1.196, 21.278], [3.163, 5.994, 21.23], [7.009, 2.148, 21.231], [1.238, 4.077, 21.243], [5.085, 0.23, 21.243]]}}], "notes_on_the_results": {"notes": ["a negative interface energy may mean that the two crystals gain by reacting, or may come from where a free chemical potential was put in its range. The barrier is that of the arrangements found, and another search could give a different one", "the search could add or remove atoms at the chemical potentials given, as if from a reservoir, and the interface energy includes what that gained; had the two crystals been their only source, with pure elements left over, the same cells would give −0.24 J/m², or less if those elements reacted in turn"]}, "run_times": ["structure search with the learned potential PET-MAD (110 atoms): 556 s on 16 vCPUs (AMD EPYC).", "r²SCAN relaxation in our DFT code (110 atoms): 160 s on 16 vCPUs (AMD EPYC).", "r²SCAN single point in our DFT code (110 atoms): 472 s on 16 vCPUs (AMD EPYC)."]}